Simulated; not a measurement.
{"formula": "Sc4Se5S", "space_group": "C2/m", "property": "orbital make-up of the electronic states", "method": {"name": "r²SCAN, with Löwdin's projections of the states", "program": "our DFT code", "known_error": "In our tests on 61 crystals, our DFT code and VASP agreed within 0.05 eV on a centre and 1 point on a share nine times in ten, but another choice of orbitals often changes a share by 10 to 60% of itself, and typically moves a centre by 0.1 eV, or by 0.3 for an early metal's d and 0.7 for a metal's p."}, "notes": ["Our DFT code projects the states on free atoms' orbitals, made orthogonal by Löwdin's method, and our own script averages over energy, so counts and shares are approximate.", "A shell's centre is the mean energy of the middle 80% of its filled states, over all its element's atoms, and its marks are the means around their 10% and 90% points. Its count includes its share of the bonds, so a formally empty shell has one too.", "Energies are from the Fermi level, and states are counted down to −17 eV. A shell may have gaps between its marks, so its centre is a mean and needn't be a level. Weight in a distant band can pull a mark far out, and the centre too.", "Densities of states are of both spins, and are converged to about 5%, except beside narrow peaks and in dips. Those at the Fermi level are averaged over about 0.1 eV, so beside a steep edge they take in its tail.", "The rest of the states lies in shells that aren't named, such as most elements' outer s, or in no orbital, as between the atoms. Most metals' empty p shells aren't projected on, so their neighbours' counts and shares take in part of that weight.", "The d shell of Sc is wide enough to take in part of the neighbours' states, so its weight in the filled states and at the Fermi level can be too high.", "These states are calculated without spin–orbit coupling, which would split Se 4p."], "caution": "The crystal's structure or ground state is in some doubt; see the notes after the results.", "values": {"filled_shells": {"Sc 3d": {"electrons_per_atom": 1.6, "centre_eV": null, "lower_mark_eV": null, "upper_mark_eV": -1.2}, "Se 4p": {"electrons_per_atom": 4.7, "centre_eV": -2.3, "lower_mark_eV": -4.0, "upper_mark_eV": -0.9}, "S 3p": {"electrons_per_atom": 4.9, "centre_eV": -4.09, "lower_mark_eV": -5.0, "upper_mark_eV": -2.3}}, "states_at_the_fermi_level_per_eV_per_atom": 0.038, "mean_states_per_eV_per_atom_in_ranges_from_the_fermi_level": {"−1.5 to 0 eV": 0.51, "−0.3 to 0 eV": 0.087, "0 to 0.3 eV": 0.042, "0 to 1.5 eV": 0.13}, "shares_at_the_fermi_level_percent": {"Sc 3d": 56, "Se 4p": 41, "S 3p": 1, "the rest": 3}, "states_at_the_fermi_level_per_eV_per_atom_of_its_element": {"Sc 3d": 0.052, "Se 4p": 0.031, "S 3p": 0.002}}, "structure": {"cell": {"a": 16.613, "b": 3.817, "c": 7.738, "beta": 104.06}, "sites": [["Sc", "4i", 0.1722, 0, 0.601], ["Sc", "4i", 0.4968, 0, 0.2436], ["Se", "2a", 0, 0, 0], ["Se", "4i", 0.3368, 0, 0.6539], ["Se", "4i", 0.3376, 0, 0.171], ["S", "2c", 0, 0, 0.5]], "relaxed_in": "r²SCAN", "starting_structure": "a calculated one from the Alexandria database"}, "ground_state": {"method": "r²SCAN", "program": "our DFT code", "energy_above_hull_meV_per_atom": 91, "magnetic_order": "none"}, "notes_on_the_results": {"notes": ["Part of Sc 3d lies far down, among the s bands, which pull its lower mark down to −8.8 eV, and can pull its centre too, which comes out at −2.86 eV, so neither is given as a value.", "Within 1.5 eV of the Fermi level the density of states, per eV and atom and averaged over about 0.1 eV, is highest (0.88) at −1.35 eV. Within 1.5 eV of the Fermi level it is lowest (0.033) at −0.05 eV.", "The remaining notes are on the crystal's structure and ground state.", "The ground state's bands, in r²SCAN, touch or overlap only slightly, and that functional can close a real gap."]}, "run_times": {"this_property": ["Our DFT code, r²SCAN single point with density of states (10 atoms, 500 k-points, 2,916-point k-mesh for the density of states): 76 s on 16 vCPUs (AMD EPYC)."]}}